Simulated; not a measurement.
{"step": "HCOOH* → COOH* + H*", "face": "Ir(211)", "about": "Part of a network of reactions for the thermal atomic layer deposition of Ir on itself. The slab was cut from the crystal at rev-vdW-DF2's lattice (a = 3.859 Å), and is 8.5 Å thick, with its lowest 50% of atoms held. It has (111) terraces three atoms wide, between (100) steps. In rev-vdW-DF2's tests of this slab with Cl, CO and an adatom, a finer k-mesh than the energies' moved an energy of adsorption by up to 0.008 eV (0.4%), a wider cell (where the site was the same) by 0.009 eV (0.5%), and more held layers by 0.02 eV (1.2%), where the percentages are of those energies' mean size.", "method": "Plane-wave PAW DFT in our DFT code. rev-vdW-DF2 made the structures and vibrations, from starts that learned potentials proposed, and r²SCAN+rVV10, optB88-vdW and RPBE are single points on those structures. optB88-vdW is close kin to rev-vdW-DF2, so their agreement shows little, and RPBE has no dispersion, so it binds large fragments too weakly. A star marks what is adsorbed. Each fragment is alone in its cell on a clean face, where a film that grows is crowded and rough. Energies are electronic, with no zero-point energy unless they say so. The slab is Ir72, with its lowest 36 atoms held, in a cell of 1.09 nm² by 25 Å, with a dipole correction. Its k-mesh is 2×2 shifted for structures and 3×3 shifted for energies, which are extrapolated from a Gaussian smearing of 0.2 eV. Each energy had a search for lower electronic states. rev-vdW-DF2's also tested for a magnet, and the other methods have spin only where it found one. Wavenumbers are with the slab held still, so by the reduced mass the stretch of a bond to one of its atoms is too low, by up to about half where that atom is much the lighter. Reactants and products are each at their lowest found, and apart, from runs that aren't among those timed here. Free molecules and solids were relaxed in rev-vdW-DF2 too, in cells and meshes of their own, and each method has one cutoff for them and the slab. Atoms count as bonded within 1.22 times the sum of their covalent radii plus 0.1 Å, and hollows of different stacking aren't told apart.", "search": "The learned potential PET-MAD began 18 scans and 40 guesses with the bonds half made, and refined the lowest, which it also tried at 24 other places. Another learned potential climbed from 32 copies of the lowest tops. DFT tried 4 of the lowest paths, and a lower one may exist. Moves between sites and conformers are taken to be faster than the step. One calculator jumped between all these structures, which is the likely cause of any warning on its trajectory's energy.", "known_errors": ["Against 15 barriers of small molecules on Ru, Rh, Ir and NiAl, derived from measurements (three are those of functionals that match molecular beams, one of them RPBE), the mean absolute error was 0.41 eV (46% of the mean size) in rev-vdW-DF2, 0.50 (55%) in r²SCAN+rVV10, 0.35 (39%) in optB88-vdW and 0.16 (18%) in RPBE. On average rev-vdW-DF2 put the 7 from the gas 0.56 eV (77%) too low, the 5 splittings on the surface 0.29 eV (31%) too low and the 3 recombinations 0.28 eV (22%) too high. In rev-vdW-DF2, 29 differences between them of over 0.2 eV (0.87 on average) were 58% off, and 86% had the right sign. So rev-vdW-DF2 missed our pass mark (0.2 eV and 25%, with differences under 50% off and 85% right in sign). RPBE met it. Trends between faces are barely tested. No measured case had a halogen, a precursor or a large ligand, or was on Mo or a silicide.", "A random 162 steps were searched again on PET-MAD alone, about three times as hard and from another seed. In rev-vdW-DF2 its top was over 0.1 eV lower (about 14% of a typical barrier) in 24, and that much higher in 11. Only 10 of the lower ones were converged saddles that lead to the products, and those were at most 0.5 eV lower.", "As a test of the program alone, VASP made r²SCAN+rVV10 single points on the same structures for 1099 steps of smaller fragments without spin. Its barriers differed from our DFT code's by a mean 0.004 eV (0.6% of their mean size), and by at most 0.03."], "outcome": "The top is a saddle that was converged on DFT's forces, with a negative curvature along its mode. DFT relaxations from its two sides gave the structures before and after it. Those could stop at 0.05 eV/Å, so either may be a shelf and no true minimum. The saddle's mode hardly changes the reacting C–H distance, so it's mainly another motion, such as a turn, a slide or an approach to the slab.", "top_above_the_reactants_eV": {"rev-vdW-DF2": 0.1, "r²SCAN+rVV10": 0.06, "optB88-vdW": 0.16, "RPBE": 0.21, "range": "0.15 eV, 113% of their mean size (0.10 eV without RPBE)"}, "top_above_the_free_molecule_eV": {"rev-vdW-DF2": -1.01, "r²SCAN+rVV10": -1.28, "optB88-vdW": -0.97, "RPBE": -0.27, "range": "1.01 eV, 114% of their mean size (0.31 eV without RPBE)", "signs": "agree"}, "reaction_energy_eV": {"rev-vdW-DF2": -1.01, "r²SCAN+rVV10": -1.17, "optB88-vdW": -0.94, "RPBE": -0.99, "range": "0.23 eV, 22% of their mean size (0.23 eV without RPBE)", "signs": "agree"}, "rates": {"about": "By transition-state theory, at kT/h over the highest in free energy of the top and the two sides, with no tunnelling, diffusion or count of equivalent paths. Where two fragments meet, a constant is per site, and is to be multiplied by both coverages. The adsorbate's atoms vibrate harmonically on a rigid slab, with imaginary modes and those under 50 cm⁻¹ raised to that, which understates the entropy of what is loosely bound.", "°C": [200, 300, 400], "forward": {"rev-vdW-DF2_zero_point_change_to_the_top_eV": -0.07, "rev-vdW-DF2_prefactor_over_the_top_at_300_°C_per_s": "1.3e+12", "log10_rate_constant_per_s": {"rev-vdW-DF2": [11.7, 11.8, 11.9], "r²SCAN+rVV10": [12.1, 12.1, 12.2], "optB88-vdW": [11.1, 11.3, 11.5], "RPBE": [10.6, 10.9, 11.1], "range": [1.5, 1.2, 1.1], "range_without_RPBE": [1.0, 0.8, 0.7]}}, "backward": {"rev-vdW-DF2_zero_point_change_to_the_top_eV": 0.04, "rev-vdW-DF2_prefactor_over_the_top_at_300_°C_per_s": "6.3e+12", "log10_rate_constant_per_s": {"rev-vdW-DF2": [0.4, 2.6, 4.1], "r²SCAN+rVV10": [-0.8, 1.6, 3.3], "optB88-vdW": [0.6, 2.7, 4.3], "RPBE": [-0.4, 1.9, 3.6], "range": [1.4, 1.1, 1.0], "range_without_RPBE": [1.4, 1.1, 1.0]}}, "from_the_gas": {"about": "Of an ideal gas that is trapped at every collision, and then either leaves or takes this step, on 15 sites a nm².", "collisions_per_site_and_s_at_10_Pa": [12000.0, 11000.0, 10000.0], "log10_chance_per_collision": {"rev-vdW-DF2": [0.0, 0.0, 0.0], "r²SCAN+rVV10": [0.0, 0.0, 0.0], "optB88-vdW": [0.0, 0.0, 0.0], "RPBE": [-1.4, -1.8, -2.1], "range": [1.4, 1.8, 2.1], "range_without_RPBE": [0.0, 0.0, 0.0]}}}, "in_rev-vdW-DF2": {"apart": {"HCOOH*": "O to 1 Ir", "H*": "H to 2 Ir", "COOH*": "O to 1 Ir; C to 1 Ir"}, "along_the_path": {"before": {"eV_against_the_top_on_the_structures_mesh": -0.04, "parting_C2–H3_Å": 1.11, "bonded": "O to 1 Ir; C to 1 Ir"}, "top": {"eV_against_the_top_on_the_structures_mesh": 0.0, "parting_C2–H3_Å": 1.16, "bonded": "O to 1 Ir; C to 1 Ir"}, "after": {"eV_against_the_top_on_the_structures_mesh": -1.02, "parting_C2–H3_Å": 2.48, "bonded": "O to 1 Ir; C to 1 Ir; H to 2 Ir"}}, "at_the_top": {"bonds_to_the_slab_Å": {"O1–Ir(s)": [2.04], "C2–Ir(s)": [2.11]}, "own_bonds_Å": {"O1–C2": 1.31, "C2–H3": 1.16, "C2–O4": 1.36, "O4–H5": 0.98}, "bader_charge_e": -0.27, "bader_charges_e": {"O1": -1.01, "C2": 1.14, "H3": 0.07, "O4": -1.05, "H5": 0.58}, "work_function_eV": {"clean": 5.53, "with_it": 5.3}, "d_band_centre_of_the_bonded_atoms_when_clean_eV": -1.9, "largest_move_of_a_slab_atom_Å": 0.05, "wavenumbers_cm-1": "231i 66 119 183 240 357 425 634 779 1058 1111 1233 1309 2398 3577", "structure_Å": "O1 0.00 0.00 1.84; C2 -1.02 0.83 1.82; H3 -2.06 0.39 2.09; O4 -0.85 2.02 2.44; H5 0.12 2.22 2.46; Ir(s) 0.00 -0.99 0.05; Ir(s) -2.14 0.75 0.03"}}, "notes": ["No barrier was sought between the gas and its adsorbed state."], "run_times": ["a search for a fragment's poses with the learned potential PET-MAD (77 atoms): 428 s on 16 vCPUs (AMD EPYC).", "a search for a step's saddles with the learned potential PET-MAD (77 atoms): 1,259 s on 16 vCPUs (AMD EPYC).", "rev-vdW-DF2 search for a saddle and its ends in our DFT code, with the learned potential PET-MAD choosing the steps, 2 runs (77 atoms): 436 to 1,598 s each on 16 vCPUs (AMD EPYC, Intel Xeon).", "rev-vdW-DF2 relaxation of a slab in our DFT code (72 atoms): 37 s on 16 vCPUs (AMD EPYC).", "rev-vdW-DF2 single point on a slab in our DFT code, with a search for lower electronic states, 3 runs (72 to 77 atoms): 23 to 483 s each on 16 vCPUs (AMD EPYC).", "r²SCAN+rVV10 single point on a slab in our DFT code, with a search for lower electronic states, 2 runs (72 to 77 atoms): 120 to 233 s each on 16 vCPUs (AMD EPYC).", "optB88-vdW single point on a slab in our DFT code, with a search for lower electronic states, 2 runs (72 to 77 atoms): 48 to 109 s each on 16 vCPUs (AMD EPYC, Intel Xeon).", "RPBE single point on a slab in our DFT code, with a search for lower electronic states, 2 runs (72 to 77 atoms): 37 to 112 s each on 16 vCPUs (AMD EPYC, Intel Xeon).", "searches for saddles and their ends with a learned potential, and not DFT (77 atoms): 58 s on one shared H100.", "rev-vdW-DF2 force constants of an adsorbate by finite differences in our DFT code (77 atoms): 963 s on 16 vCPUs (AMD EPYC)."]}